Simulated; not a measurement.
{"what": "Modifying a surface, as before an etch: H replaced by Cl, on 4H-SiC(0001), with one H on each top Si atom", "coverage": "1 exchange in the cell, which is 1.0 per nm², or 1/12 for each (1×1) cell of the unreconstructed face", "series": "The coverage changes, through 1, 3, 6, 9 and 12 in the cell.", "method": "Plane-wave PAW DFT in our DFT code, with a smooth cutoff centred on 570 eV, a Γ-centred 3×3 mesh, a dipole correction, and Gaussian smearing of 0.02 eV, extrapolated to zero. Slabs and gases were relaxed in r²SCAN+rVV10. RPBE, rev-vdW-DF2 and HSE06 are single points on the r²SCAN+rVV10 structures and lattice, and of those only rev-vdW-DF2 has dispersion. The cell keeps the untreated lattice, so a modified layer can be strained. Energies have no zero-point, thermal or spin–orbit terms, and none is a barrier. Each slab's energy had a search for lower electronic states, spin-polarised ones included (a lighter one in HSE06). Each gas is the lowest of a few shapes, in each functional's own lowest spin, which needn't be the measured ground state.", "starting_surface": "C₄₈H₂₄Si₄₈, over 98.3 Å². The slab was cut from the bulk crystal, with 4 bilayers and an H-capped back. The lowest bilayer and its H are held. It ends on a hexagonally stacked bilayer, which is one of this polytype's two sorts of terrace.", "search": "Basin hopping with short anneals, on the learned potentials PET-MAD-XS and PET-MAD-S (1.6), which have no spin, tried 5,994 structures, with the added atoms on the surface, in its bonds and beneath it. The lowest structures with other added elements were also tried here, first on a learned potential. The surface's own atoms could move, but none was added or lost beyond the exchange, which fixes only the net composition. A structure didn't count if a molecule had come off (but for a hydride that hydrogen bonds hold), if two like added atoms had bonded, if one lay among the held atoms, or if it stood over 6 Å above the starting top. DFT calculated 1 of them and relaxed 1, with PET-MAD-S choosing the optimiser's steps. The lowest in this cell needn't be the real surface's form, nor one that it can reach.", "known_errors": "This kind's check against measurements passed for structures, and missed for energies and levels. In r²SCAN+rVV10, 25 bond lengths of adatoms on metals, Si and Ge were off by a mean 1.3% (0.03 Å), and the commonest site was right in all 30 layers, though for I on Ni(100) the lowest structure was a rebuilt one, and not the measured overlayer. It overbound H, O, Cl and I on metals by a mean 12% of the bond to the free atom (0.41 eV in 14 cases, against a mark of 8%), and by 28% in the four with a halogen. On those 14, rev-vdW-DF2 erred by 12% and RPBE by 5%. They take the lowest calculated coverage, which can be below the measured one. In r²SCAN+rVV10, eight changes of a work function, ionisation energy or electron affinity were off by a mean 38% (0.51 eV, against a mark of 25%), and 11 of 12 measured signs were right. The largest error was 87% (2.6 eV), for O on diamond, where the search found a rebuilt layer that the real surface needn't have. No binding energy was checked on a semiconductor. Against nine measured enthalpies of reactions among main-group gases, the bare electronic energies were off by a mean 2% (0.16 eV) in r²SCAN+rVV10, 8% in RPBE, 5% in rev-vdW-DF2 and 2% in HSE06. Against four of tungsten's fluorides, which also lack spin–orbit coupling, r²SCAN+rVV10 overbound by a mean 7% (0.9 eV). Removal energies haven't been checked against measurements, and aren't etch rates. They can jump by several eV between coverages, with how well the hole heals. Of about 1,600 whose remaining atoms another calculation also reached, a fifth were over 10% lower with the rest in its lowest known form. RPBE's removal energies can be far below the others'. In one test each on Si, TiN and HfO₂, relaxing the slabs in RPBE at its own volume raised them by 1, 5 and 19% (up to 0.65 eV), which closed under a fifth of that difference. A second search, twice as hard and from another seed, ended over 0.05 eV a cell above or below the first in 3 of 78 plain overlayers, and in 33 of 76 rebuilt layers. Those 33 differed by a median 3% of the mean reaction energy (0.04 eV), and four by over 10%. On the same structures and one k-point, VASP differed from our DFT code by a mean 0.7% in both 173 reaction energies (0.01 eV) and 100 removal energies (0.03 eV).", "lowest_structure_in_r²SCAN+rVV10": "The added atoms lie on the surface, and break none of its back bonds.", "reaction_energies_eV (negative is downhill)": [{"reaction": "H(surface) + HCl(g) → Cl(surface) + H₂(g)", "mean_from_the_starting_surface": {"r²SCAN+rVV10": -0.99, "RPBE": -0.62, "rev-vdW-DF2": -0.95, "HSE06": -0.73}, "methods_on_its_sign": "they agree"}, {"reaction": "H(surface) + 1/2 Cl₂(g) → Cl(surface) + 1/2 H₂(g)", "mean_from_the_starting_surface": {"r²SCAN+rVV10": -1.95, "RPBE": -1.53, "rev-vdW-DF2": -1.81, "HSE06": -1.71}, "methods_on_its_sign": "they agree"}], "taking_off_an_atom": {"about": "The energy to take one atom of the surface into the gas, alone or with ligands from within 5 Å. PET-MAD-S ranked up to 12 unlike atoms that have enough within that reach, mostly with only their own and the nearest others, and DFT relaxed what the easiest of those left behind. That had no further search, so each value is an upper bound on its reaction's energy in this cell. A lone atom was taken from a modified site. Bonds and moves are net changes, since a like atom can drop into the hole. Only these products were tried.", "from_this_surface": [{"leaves_as": "SiCl(g)", "its_unpaired_electrons_in_r²SCAN+rVV10": 1, "energy_eV": {"r²SCAN+rVV10": 8.47, "RPBE": 7.1, "rev-vdW-DF2": 8.09, "HSE06": 8.11}, "methods_on_the_sign": "they agree", "bonds_cut": {"C–Si": 3, "Si–H": 1, "Si–Cl": 1}, "net_bonds_gained_by_the_rest": {"C–H": 1}, "its_ligands": "It had none of its 1 ligand, and took 1 from other atoms.", "atoms_tried": 2, "largest_move_of_the_rest_Å": 1.91}], "from_the_starting_surface": [{"leaves_as": "SiH(g)", "its_unpaired_electrons_in_r²SCAN+rVV10": 1, "energy_eV": {"r²SCAN+rVV10": 8.94, "RPBE": 7.86, "rev-vdW-DF2": 8.6, "HSE06": 8.72}, "methods_on_the_sign": "they agree", "bonds_cut": {"C–Si": 3, "Si–H": 2}, "net_bonds_gained_by_the_rest": {"C–H": 1}, "its_ligands": "It had 1 of its 1 ligand, but by the net change it left 1 of those behind, and took 1 from other atoms.", "atoms_tried": 1, "largest_move_of_the_rest_Å": 1.93}]}, "the_modified_layer": {"about": "All in r²SCAN+rVV10, as means over each group. For the surface's own atoms, two numbers are the values before and after the modification. Bonds are judged by distance. A back bond joins two of the starting surface's atoms, other than H and terminal groups, and counts as broken once it's 25% longer or another atom has gone into it. ICOHP (more negative for a stronger covalent bond, and not a bond energy) and the bond order ICOBI come from our DFT code's own, still provisional projection, and compare only between bonds of the same elements. Bader's charges are left out where their basins are in doubt. Löwdin's depend on the projection, and show only trends.", "added_atoms": [{"atoms": "1 Cl, bonded to 1 Si", "height_over_those_Å": 2.07, "Bader_charge_e": -0.79, "Löwdin_charge_e": -0.25, "Cl–Si": {"length_Å": 2.073, "ICOHP_eV": -7.3, "ICOBI": 0.85}}], "lowest_and_highest_added_atom_over_the_starting_top_Å": [0.56, 0.56], "mean_distance_to_the_nearest_like_added_atom_Å": {"Cl": 10.65}, "the_surface's_atoms": [{"atoms": "1 Si, bonded to 1 Cl of the added atoms", "rise_Å": -0.02, "Bader_charge_e": [2.87, 2.93], "change_of_Löwdin_charge_e": 0.16, "back_bonds_an_atom": {"before": 3.0, "kept": 3.0}, "kept_back_bonds": {"to": "C", "length_Å": [1.879, 1.868], "ICOHP_eV": [-7.02, -7.22], "ICOBI": [0.842, 0.829]}}], "broken_back_bonds_in_the_cell": 0}, "levels_eV": {"about": "The edges are the highest filled and lowest empty levels on the mesh, from the vacuum over the top face. The whole slab's are often states of its untreated back, so the upper half's take only levels with a third or more of their weight above about the starting slab's middle, and can jump by 1 eV or more as a level crosses that share. They are a thin slab's, which may be surface states, and aren't the bulk's ionisation energy or electron affinity.", "edges": {"r²SCAN+rVV10": {"before": {"whole_slab": [-6.13, -3.29], "upper_half": [-6.39, -3.29]}, "after": {"whole_slab": [-6.29, -3.46], "upper_half": [-6.54, -3.46]}}, "HSE06": {"before": {"whole_slab": [-6.5, -3.08], "upper_half": [-6.76, -3.08]}, "after": {"whole_slab": [-6.67, -3.27], "upper_half": [-6.93, -3.27]}}}, "rise_of_the_vacuum_level_over_the_held_atoms'_potential": {"r²SCAN+rVV10": 0.16, "RPBE": 0.15, "rev-vdW-DF2": 0.15, "HSE06": 0.17}}, "other_structures": {"others_that_r²SCAN+rVV10_relaxed_to_within_0.01_to_0.2_eV_a_cell": 0}, "structure": {"about": "Relaxed in r²SCAN+rVV10, in Cartesian Å, and without its 78 deepest atoms.", "cell": [[10.652, 0.0, 0.0], [-5.326, 9.225, 0.0], [0.0, 0.0, 30.0]], "added": ["Cl 7.99 1.54 13.32"], "others": ["H -2.67 4.65 12.76", "H -5.29 9.21 12.76", "H 0.03 3.09 12.76", "H 2.66 7.65 12.76", "H 5.30 3.10 12.76", "H -0.03 9.20 12.76", "H 5.33 6.14 12.76", "H 0.00 6.15 12.76", "H 2.66 1.54 12.76", "H -2.66 7.69 12.76", "H 2.66 4.61 12.76", "Si -2.66 4.62 11.28", "Si -5.32 9.22 11.28", "Si 0.01 3.08 11.28", "Si 2.66 7.68 11.28", "Si 5.32 3.08 11.28", "Si -0.01 9.22 11.28", "Si 0.00 6.15 11.27", "Si 5.33 6.15 11.27", "Si 2.66 1.54 11.27", "Si -2.66 7.69 11.27", "Si 2.66 4.61 11.27", "Si 7.99 1.54 11.25", "C 1.78 9.22 10.67", "C 7.10 3.07 10.67", "C 9.76 1.54 10.67", "C 4.44 7.69 10.66", "C -0.89 4.61 10.66", "C 4.44 1.54 10.66", "C -0.89 7.68 10.65", "C -3.55 9.22 10.65", "C 1.78 3.07 10.65", "C 1.77 6.15 10.65", "C 4.44 4.61 10.65", "C 7.10 6.15 10.65", "Si 1.77 9.22 8.77", "Si 7.10 3.08 8.77", "Si -0.89 1.54 8.77", "Si -0.89 4.61 8.76", "Si 4.44 1.54 8.76", "Si 4.44 7.69 8.76"]}, "run_times": ["r²SCAN+rVV10 relaxation of the starting surface in our DFT code, with other functionals' single points (120 atoms): 1,669 s on 16 vCPUs (Intel Xeon).", "r²SCAN+rVV10 relaxations of a gas in our DFT code, with other functionals' single points, 5 runs (2 atoms): 29 to 682 s each on 8 vCPUs (AMD EPYC).", "r²SCAN+rVV10 relaxations with the treatment undone, in our DFT code (120 atoms): 258 s on 16 vCPUs (Intel Xeon).", "r²SCAN+rVV10 relaxations of the surfaces that products leave behind, in our DFT code, with other functionals' single points, 4 runs (118 atoms): 731 to 2,342 s each on 16 vCPUs (AMD EPYC, Intel Xeon).", "HSE06 single points in our DFT code, from r²SCAN+rVV10's states, 2 runs (120 atoms): 1,717 to 2,324 s each on 32 vCPUs (AMD EPYC 9755, Intel Xeon).", "HSE06 single points in our DFT code, from r²SCAN+rVV10's states, 2 runs (118 atoms): 37 to 40 s each on one H100.", "basin hopping on the learned potentials PET-MAD-XS and PET-MAD-S (1.6), 2 runs (120 atoms): 1,391 to 1,521 s each on 16 vCPUs (AMD EPYC).", "r²SCAN+rVV10 relaxations of a coverage's candidates in our DFT code, with other functionals' single points (120 atoms): 597 s on 16 vCPUs (AMD EPYC).", "relaxations with a learned potential, and not DFT (120 atoms): 1 s on one shared H100."]}